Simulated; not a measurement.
{"formula": "Co6Ge2C", "space_group": "P4/mmm", "property": "Bader charges", "method": {"name": "r²SCAN, with Bader's analysis of the density", "program": "our DFT code", "known_error": "In our tests on over 100 crystals, our DFT code's and VASP's mean charges of an element differed by 0.01 e in the median, and by about 0.3 e at most, in perchlorates, where our DFT code's match a calculation with all the electrons."}, "notes": ["Sites are numbered by element in the order of the structure's list, and are given only where an element's atoms differ by 0.05 e or more.", "A Bader charge is not an oxidation state: in a salt it's usually smaller, and in an alloy it also counts how the atoms share the space.", "Our own script averages the atoms' charges, and gives any maximum of the density on a bond between two like atoms of a non-metal or metalloid to those atoms.", "Electrons between the atoms, as in an electride, count as an atom's unless the density has a maximum there.", "The remaining notes are on the crystal's structure and ground state.", "r²SCAN puts the magnetic metals Cr, Fe and Co too low in energy beside many of their compounds, so one that has been made can seem unstable, most of all where that element is among its competing phases.", "r²SCAN can give a metal moments that are too large, or that the real one lacks, and can choose the wrong order."], "caution": "The crystal's structure or ground state is in some doubt; see the notes after the results.", "structure": {"cell": {"a": 3.69, "c": 7.178}, "sites": [["Co", "2e", 0, 0.5, 0.5], ["Co", "2f", 0, 0.5, 0], ["Co", "2g", 0, 0, 0.259], ["Ge", "2h", 0.5, 0.5, 0.2552], ["C", "1a", 0, 0, 0]], "relaxed_in": "r²SCAN", "starting_structure": "a calculated one from the Alexandria database"}, "values": {"mean_charges_e": {"Co": 0.18, "Ge": 0.0, "C": -1.09}, "charges_of_unlike_sites_e": {"Co1": 0.06, "Co2": 0.31, "Co3": 0.17}, "mean_basin_volumes_Å3": {"Co": 10.4, "Ge": 13.9, "C": 7.3}}, "ground_state": {"method": "r²SCAN", "program": "our DFT code", "energy_above_hull_meV_per_atom": 173, "magnetic_order": "ferrimagnetic", "kind_of_order_is_decided_in_this_method": false}, "notes_on_the_results": {"notes": ["The remaining notes are on the crystal's structure and ground state.", "The magnetic order is undecided, since the lowest states are too close to rank with confidence."]}, "run_times": {"this_property": ["Our DFT code, r²SCAN single point with Bader charges (9 atoms, 968 k-points, spin-polarised): 2.8 min on 4 vCPUs (AMD EPYC)."]}}